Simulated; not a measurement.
{"formula": "MnPt3O8", "space_group": "R-3m", "property": "refractive index and optical absorption", "method": {"name": "r²SCAN+rVV10 by independent particles, moved to HSE06's gap, without excitons, local fields, phonons or spin–orbit coupling", "program": "dft", "known_error": "We have no test on magnets, and in our tests on 54 other crystals with direct gaps over 1.2 eV, it missed the refractive index measured below the gap by 3% on average."}, "notes": ["In a magnet one shift for all transitions is crude, and those within an ion's own shell, which colour many such crystals, are missing. Local fields would lower the index and the absorption most for light polarised perpendicular to its layers. In our tests on four layered semiconductors, that index less the one within the layers was 0.2 to 0.6 too high, so a large birefringence may be half the real one, and a small one many times too small or of the wrong sign. If p, d or f levels of Pt form a band edge, spin–orbit coupling mixes them, which can brighten a weak or forbidden transition, though not one that parity forbids.", "The onsets share the error of HSE06's gap. In our tests on 44 magnetic insulators of 3d metals, HSE06 missed the measured gap, mostly an edge of absorption, by 0.7 eV on average, and was usually too wide.", "The remaining notes are on the crystal's structure and ground state.", "A non-collinear magnetic order, of which none was calculated, may be lower.", "Without a U, the gap in r²SCAN+rVV10 of a compound with moments on an open d shell can be several times too narrow.", "r²SCAN+rVV10 can choose the wrong magnetic order, or give one to a crystal that really has none."], "caution": "Some of these results are doubtful; see the notes after them.", "values": {"refractive_index_at_long_wavelengths": 2.64, "electronic_permittivity": 6.95, "refractive_index_at_589_nm": 2.83, "refractive_index_at_589_nm_by_polarisation": {"across c": 3.06, "along c": 2.29}, "birefringence_at_long_wavelengths": 0.654, "birefringence_at_589_nm": 0.779, "abbe_number": null, "onset_of_direct_absorption_at_1_per_μm_eV": 2.71, "onset_above_band_gap_eV": 0.01, "onset_of_direct_absorption_at_10_per_μm_eV": 3.1, "direct_absorption_at_589_nm_per_μm": 0, "efficiency_of_an_ideal_solar_cell_0.5_μm_thick_by_direct_absorption_percent": 8.4}, "structure": {"cell": {"a": 6.107, "c": 12.782}, "sites": [["Mn", "3a", 0, 0, 0], ["Pt", "9e", 0.5, 0, 0], ["O", "6c", 0, 0, 0.2579], ["O", "18h", 0.16, 0.84, 0.0729]], "relaxed_in": "r²SCAN+rVV10", "starting_structure": "a calculated one from the Alexandria database"}, "ground_state": {"method": "r²SCAN+rVV10", "program": "dft", "energy_above_hull_meV_per_atom": 108, "magnetic_order": "antiferromagnetic"}, "notes_on_the_results": {"notes": ["Every transition is moved up by 1.03 eV, which makes the least direct gap 2.70 eV, as in HSE06. That is also its band gap.", "The transition across r²SCAN+rVV10's least direct gap is weak: its Kane energy 2|p|²/m is 0.07 eV, as a mean over polarisations (0.06 across c and 0.10 along c). The first transition at that point whose mean Kane energy is 1 eV or more lies 2.52 eV higher.", "The polarisations' onsets lie close together: their spread, from where one reaches 1 per μm to where all do, is 0.02 eV.", "Up to 10 eV, the mean ε₂, smoothed, has peaks of 9.8 at 5.5 eV and 9.2 at 6.8 eV.", "The mean index rises by 0.2050 from 656 to 486 nm, for an Abbe number of 8.9, which doesn't count, since the crystal absorbs at or near those wavelengths.", "Sunlight (AM1.5G) offers 4.0 mA/cm² above the band gap of 2.70 eV, of which a film 500 nm thick on a mirror, with no reflection at its front, absorbs 3.8. With only the radiative loss of a perfect absorber with that gap, a film's efficiency would be 8.4%.", "The order of its spins splits polarisations that the given structure makes alike, so the spread of the onsets is unsure, and the birefringence may owe something to that order."]}, "run_times": {"this_property": ["HSE06 single point with band energies (24 atoms, 30 k-points, bands at 7 k-points, spin-polarised): 97 s on 16 vCPUs (AMD EPYC).", "r²SCAN+rVV10 single point with independent-particle optics, 2 runs (24 atoms, 200 k-points, spin-polarised): 1.7 min (1 k-point for the optics, 73 empty bands) and 18 min (104 empty bands) on 16 vCPUs (AMD EPYC).", "Together these used 5.6 vCPU-hours."]}}